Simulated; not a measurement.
{"material": "amorphous Nb₂O₅ on InGaAs₂", "family": "amorphous insulators on silicon, germanium and other cubic channels", "design": {"channel": "InGaAs2", "host": "Nb", "guest": null, "share": 0.4, "nitrogen": 0}, "what": "one periodic stack of amorphous Nb₂O₅ and InGaAs₂(001), with two interfaces", "formula": "Ga24In24Nb40As40O112", "method": "A stack is periodic, with two abrupt interfaces on InGaAs₂(001), and has no native oxide, interlayer, hydrogen or fixed charge. Both of the channel's faces end in Ga and In. The insulator has just enough extra anions to take the electrons of the faces' cut bonds. The channel is an unstrained, ordered cell of eight atoms, and not a random alloy. The insulator was melted and quenched between the faces by the learned potential PET-MAD, with every mass set to 25 u, under restraints that keep the channel whole, its back bonds free of anions, the anions apart and the film unpolarised. Then r²SCAN relaxed it for up to about eight steps at one k-point, with the channel's inner planes held, and lined up the two sides by the potentials at their atoms. The insulator's edges are medians over 6 cells of the glass alone, which PET-MAD quenched and r²SCAN relaxed. They are from PBE0 with 1/ε∞ of exact exchange, in one snapshot of PET-MAD's zero-point and 300 K vibrations. The channel's edges are HSE06's at r²SCAN's lattice, with the valence edge raised as spin–orbit coupling raises r²SCAN's. The code is our DFT code, but for the channel's lattice and spin–orbit shift and the glass's ε∞, which are VASP's.", "check_against_measurements": {"summary": "This method failed its check, against internal photoemission from one group on 12 channels and photoemission from seven groups on silicon. Between channels, a change in the insulator's conduction edge over the channel's valence edge was 0.68 eV off (root mean square), where 0.5 was allowed and predicting no change gives 0.70. A change of insulator was 0.69 eV off for electrons, against 0.64, and 0.87 for holes, against 0.92. Without silica, both were about twice as far off as predicting no change. Against internal photoemission, the conduction edges of insulators other than silica lay 0.5 eV too low on silicon, on average, and 0.5 eV too high on germanium. Barriers for holes were 0.7 eV too high on average, and Al₂O₃'s and HfO₂'s on silicon 0.9 to 2.3 eV too high. Nine of the alloy channels weren't compared, SiGe among them. The channel's gap, which the barrier for electrons subtracts, is unchecked, as are the density, the permittivity and the bonds.", "properties": {}}, "caveats": ["The potential feels no long-range field, and it sets where the ions near the interface end up, and so the interface's dipole. Melting eight pairs again in r²SCAN moved their mean barriers by up to 0.7 eV, and the standard errors leave that out.", "A stack has a gap if r²SCAN gives it over 0.3 eV at its one k-point. The others are averaged in, and the mean is unsound if they are the majority.", "By our own rule, a cell is partly crystallised if its cations' strongest Bragg peak is over half a perfect crystal's. Glassy ones have 0.15 to 0.4 of it, and some lie between.", "The hybrid's gaps of these glasses can miss those of real films by about 2 eV either way. Silica's is 9.9 eV against a measured 8.9 (Afanas'ev and Stesmans, 2000)."], "this_stack": {"electron_barrier_ev": 1.474, "hole_barrier_ev": 3.274, "r2scan_gap_at_one_k_point_ev": 1.248}, "mean_of_all_stacks": {"electron_barrier_ev": 1.499, "hole_barrier_ev": 3.249, "percent_with_a_gap": 90.0}, "partly_crystallised": false, "strongest_bragg_peak_of_the_cations": 0.238, "mean_atom_of_the_channel_faces": {"bonds_to_insulator_anions": 2.375, "bonds_to_insulator_cations": 0.125, "bonds_along_the_face": 0.0, "share_with_under_four_bonds": 0.0}, "largest_force_left_ev_angstrom": 0.21, "quench_ps": 13.8, "structure_from_learned_potential": {"lattice_angstrom": [[11.782, 0.0, 0.0], [0.0, 11.782, 0.0], [0.0, 0.0, 39.928]], "sites_fractional": [["Ga", 0.0052, 0.9859, 0.3652], ["In", 0.2577, 0.2947, 0.3765], ["Ga", 0.9862, 0.4925, 0.364], ["In", 0.2987, 0.7911, 0.373], ["Ga", 0.4832, 0.0067, 0.3607], ["In", 0.7043, 0.2201, 0.3579], ["Ga", 0.5335, 0.542, 0.3574], ["In", 0.7452, 0.806, 0.384], ["As", 0.1147, 0.3748, 0.3305], ["As", 0.3669, 0.1489, 0.3329], ["As", 0.1247, 0.8594, 0.3331], ["As", 0.3849, 0.6429, 0.3293], ["As", 0.6121, 0.3821, 0.3259], ["As", 0.8858, 0.122, 0.3314], ["As", 0.6189, 0.8802, 0.3319], ["As", 0.8775, 0.6483, 0.3376], ["Ga", 0.0, 0.2513, 0.2947], ["In", 0.2467, 0.0024, 0.2966], ["Ga", 0.0006, 0.7434, 0.2964], ["In", 0.2506, 0.5019, 0.2955], ["Ga", 0.4917, 0.2493, 0.2935], ["In", 0.7523, 0.9989, 0.2941], ["Ga", 0.5072, 0.7554, 0.2936], ["In", 0.7641, 0.5145, 0.2959], ["As", 0.1151, 0.125, 0.2582], ["As", 0.385, 0.375, 0.2582], ["As", 0.1151, 0.625, 0.2582], ["As", 0.385, 0.875, 0.2582], ["As", 0.6151, 0.125, 0.2582], ["As", 0.885, 0.375, 0.2582], ["As", 0.6151, 0.625, 0.2582], ["As", 0.885, 0.875, 0.2582], ["Ga", 0.0, 0.0, 0.2213], ["In", 0.25, 0.25, 0.2213], ["Ga", 0.0, 0.5, 0.2213], ["In", 0.25, 0.75, 0.2213], ["Ga", 0.5, 0.0, 0.2213], ["In", 0.75, 0.25, 0.2213], ["Ga", 0.5, 0.5, 0.2213], ["In", 0.75, 0.75, 0.2213], ["As", 0.1151, 0.375, 0.1844], ["As", 0.385, 0.125, 0.1844], ["As", 0.1151, 0.875, 0.1844], ["As", 0.385, 0.625, 0.1844], ["As", 0.6151, 0.375, 0.1844], ["As", 0.885, 0.125, 0.1844], ["As", 0.6151, 0.875, 0.1844], ["As", 0.885, 0.625, 0.1844], ["Ga", 0.0, 0.25, 0.1475], ["In", 0.25, 0.0, 0.1475], ["Ga", 0.0, 0.75, 0.1475], ["In", 0.25, 0.5, 0.1475], ["Ga", 0.5, 0.25, 0.1475], ["In", 0.75, 0.0, 0.1475], ["Ga", 0.5, 0.75, 0.1475], ["In", 0.75, 0.5, 0.1475], ["As", 0.1151, 0.125, 0.1107], ["As", 0.385, 0.375, 0.1107], ["As", 0.1151, 0.625, 0.1107], ["As", 0.385, 0.875, 0.1107], ["As", 0.6151, 0.125, 0.1107], ["As", 0.885, 0.375, 0.1107], ["As", 0.6151, 0.625, 0.1107], ["As", 0.885, 0.875, 0.1107], ["Ga", 0.993, 0.0044, 0.0749], ["In", 0.2488, 0.2545, 0.0736], ["Ga", 0.9898, 0.5076, 0.0723], ["In", 0.2464, 0.7516, 0.0755], ["Ga", 0.4964, 0.0108, 0.074], ["In", 0.7448, 0.2571, 0.073], ["Ga", 0.4924, 0.5075, 0.0759], ["In", 0.7552, 0.747, 0.0719], ["As", 0.1248, 0.3931, 0.0368], ["As", 0.3812, 0.132, 0.0346], ["As", 0.1109, 0.8777, 0.0417], ["As", 0.3681, 0.6176, 0.0402], ["As", 0.6094, 0.3929, 0.0389], ["As", 0.8912, 0.1384, 0.0367], ["As", 0.622, 0.8949, 0.0391], ["As", 0.8964, 0.6377, 0.0319], ["Ga", 0.0433, 0.2403, 0.0047], ["In", 0.2349, 0.0009, 0.0032], ["Ga", 0.0606, 0.7873, 0.9876], ["In", 0.2422, 0.5102, 0.9908], ["Ga", 0.4733, 0.2936, 0.005], ["In", 0.7794, 0.9947, 0.0005], ["Ga", 0.4767, 0.7706, 0.0164], ["In", 0.742, 0.5178, 0.0016], ["O", 0.1518, 0.0638, 0.9054], ["O", 0.8566, 0.7752, 0.891], ["Nb", 0.369, 0.9042, 0.8708], ["O", 0.2622, 0.4733, 0.3858], ["O", 0.5909, 0.5327, 0.5351], ["O", 0.0285, 0.5379, 0.4072], ["O", 0.8323, 0.3674, 0.9865], ["O", 0.4113, 0.7497, 0.8662], ["Nb", 0.7231, 0.9198, 0.7084], ["O", 0.2295, 0.9388, 0.8507], ["O", 0.3668, 0.5846, 0.5214], ["O", 0.1259, 0.6228, 0.4701], ["O", 0.0193, 0.5836, 0.5956], ["O", 0.9913, 0.8906, 0.6423], ["O", 0.7557, 0.2279, 0.935], ["O", 0.533, 0.9505, 0.6154], ["O", 0.3649, 0.8532, 0.9926], ["Nb", 0.1343, 0.2827, 0.5114], ["O", 0.7679, 0.1015, 0.4581], ["O", 0.0401, 0.0898, 0.6136], ["Nb", 0.6394, 0.0936, 0.4294], ["O", 0.8356, 0.8814, 0.4687], ["O", 0.6733, 0.5682, 0.6927], ["O", 0.9108, 0.8822, 0.9863], ["O", 0.8655, 0.8527, 0.7099], ["O", 0.5765, 0.6735, 0.9923], ["Nb", 0.5109, 0.1135, 0.8768], ["Nb", 0.4164, 0.5977, 0.886], ["Nb", 0.1283, 0.1871, 0.9321], ["Nb", 0.7124, 0.289, 0.8387], ["O", 0.9528, 0.1779, 0.9201], ["O", 0.7414, 0.4539, 0.4257], ["O", 0.0285, 0.9988, 0.4521], ["O", 0.9543, 0.114, 0.7608], ["O", 0.1869, 0.4834, 0.9389], ["O", 0.9352, 0.7462, 0.5165], ["O", 0.7228, 0.4422, 0.8204], ["O", 0.6214, 0.808, 0.724], ["O", 0.6559, 0.7836, 0.5779], ["Nb", 0.9551, 0.6676, 0.8712], ["O", 0.452, 0.459, 0.9152], ["Nb", 0.0191, 0.5207, 0.453], ["Nb", 0.9537, 0.9676, 0.5991], ["O", 0.8594, 0.4508, 0.9181], ["O", 0.131, 0.6442, 0.537], ["O", 0.9966, 0.3175, 0.602], ["Nb", 0.1029, 0.9191, 0.8822], ["O", 0.5814, 0.1102, 0.3824], ["Nb", 0.8776, 0.3222, 0.9451], ["O", 0.1194, 0.4216, 0.4808], ["O", 0.7869, 0.9809, 0.8716], ["Nb", 0.4181, 0.3202, 0.9351], ["O", 0.7134, 0.7628, 0.8329], ["O", 0.7255, 0.0481, 0.7365], ["O", 0.5587, 0.5868, 0.464], ["Nb", 0.9976, 0.6858, 0.559], ["Nb", 0.8824, 0.9964, 0.4392], ["O", 0.6941, 0.9605, 0.6665], ["O", 0.0896, 0.7388, 0.6928], ["O", 0.8975, 0.9192, 0.3953], ["O", 0.7876, 0.5814, 0.867], ["O", 0.6499, 0.6281, 0.3775], ["Nb", 0.6754, 0.5997, 0.8238], ["Nb", 0.8222, 0.7313, 0.4846], ["O", 0.689, 0.5491, 0.951], ["O", 0.5011, 0.51, 0.4037], ["O", 0.9443, 0.0612, 0.5589], ["Nb", 0.9658, 0.7848, 0.6757], ["O", 0.2756, 0.2404, 0.9408], ["O", 0.8181, 0.4612, 0.6388], ["O", 0.0824, 0.7557, 0.8842], ["O", 0.2973, 0.2487, 0.4968], ["O", 0.3365, 0.6501, 0.9217], ["O", 0.132, 0.3061, 0.8947], ["Nb", 0.0295, 0.1919, 0.5728], ["O", 0.2051, 0.4215, 0.5354], ["O", 0.168, 0.8891, 0.9649], ["Nb", 0.4881, 0.5077, 0.4991], ["O", 0.8913, 0.3696, 0.3784], ["O", 0.6571, 0.3839, 0.8835], ["O", 0.9676, 0.9531, 0.9139], ["Nb", 0.2152, 0.5435, 0.5073], ["Nb", 0.7333, 0.5968, 0.6491], ["Nb", 0.2956, 0.7885, 0.9518], ["Nb", 0.1648, 0.458, 0.8953], ["O", 0.6395, 0.0981, 0.8997], ["O", 0.4171, 0.0105, 0.9036], ["O", 0.7702, 0.2191, 0.7983], ["Nb", 0.6087, 0.6465, 0.7314], ["O", 0.0345, 0.3087, 0.9614], ["O", 0.8391, 0.6177, 0.5603], ["O", 0.8204, 0.9536, 0.8013], ["O", 0.3715, 0.3242, 0.4232], ["O", 0.0596, 0.4595, 0.6588], ["O", 0.118, 0.0463, 0.3909], ["O", 0.2015, 0.6815, 0.9765], ["Nb", 0.3476, 0.5295, 0.4197], ["O", 0.1319, 0.2719, 0.4123], ["O", 0.6876, 0.9495, 0.4181], ["O", 0.5382, 0.5785, 0.8412], ["O", 0.7095, 0.2394, 0.4118], ["O", 0.5839, 0.6287, 0.9026], ["O", 0.662, 0.5744, 0.6049], ["O", 0.469, 0.6151, 0.7325], ["O", 0.471, 0.9939, 0.8441], ["Nb", 0.3906, 0.2349, 0.4607], ["Nb", 0.8203, 0.0891, 0.7746], ["O", 0.8788, 0.6638, 0.6555], ["Nb", 0.5989, 0.706, 0.947], ["O", 0.9958, 0.9308, 0.8494], ["O", 0.5277, 0.2546, 0.9616], ["O", 0.9281, 0.1569, 0.4174], ["Nb", 0.8818, 0.8481, 0.9391], ["O", 0.3997, 0.9187, 0.3875], ["O", 0.4716, 0.7948, 0.9416], ["Nb", 0.6548, 0.576, 0.424], ["O", 0.2927, 0.5077, 0.8687], ["O", 0.1693, 0.1872, 0.5526], ["O", 0.9321, 0.3718, 0.4538], ["O", 0.2837, 0.1204, 0.4418], ["O", 0.9925, 0.2868, 0.534], ["Nb", 0.1287, 0.1297, 0.4315], ["O", 0.7884, 0.0082, 0.9469], ["O", 0.8874, 0.5897, 0.4696], ["O", 0.9338, 0.7226, 0.8299], ["O", 0.5142, 0.1248, 0.457], ["O", 0.0889, 0.1904, 0.4768], ["O", 0.7035, 0.7119, 0.5122], ["O", 0.1248, 0.1278, 0.9797], ["O", 0.9811, 0.7304, 0.9492], ["O", 0.6659, 0.7465, 0.6466], ["O", 0.3192, 0.6802, 0.4138], ["Nb", 0.6597, 0.8824, 0.6187], ["O", 0.3743, 0.3929, 0.9813], ["O", 0.6662, 0.6196, 0.7759], ["O", 0.0106, 0.828, 0.578], ["Nb", 0.6849, 0.6382, 0.5617], ["Nb", 0.9746, 0.4579, 0.6244], ["O", 0.3285, 0.5062, 0.4666], ["Nb", 0.8612, 0.3031, 0.4189], ["O", 0.7976, 0.9666, 0.6059], ["Nb", 0.8121, 0.099, 0.9079], ["O", 0.7436, 0.7087, 0.4323], ["O", 0.4311, 0.2405, 0.8931], ["O", 0.8096, 0.2176, 0.8677], ["O", 0.034, 0.5246, 0.8767], ["Nb", 0.712, 0.5079, 0.903], ["O", 0.4922, 0.3581, 0.4858], ["O", 0.5768, 0.2131, 0.8397], ["Nb", 0.8311, 0.8708, 0.8416], ["O", 0.2603, 0.8562, 0.909], ["O", 0.7232, 0.7983, 0.9452]]}, "structure_after_r2scan": {"lattice_angstrom": [[11.782, 0.0, 0.0], [0.0, 11.782, 0.0], [0.0, 0.0, 39.928]], "sites_fractional": [["Ga", 0.0009, 0.9795, 0.3652], ["In", 0.2592, 0.2845, 0.3778], ["Ga", 0.9878, 0.4836, 0.3644], ["In", 0.2999, 0.7816, 0.3742], ["Ga", 0.4831, 0.9982, 0.3604], ["In", 0.7043, 0.2136, 0.3594], ["Ga", 0.5334, 0.5357, 0.358], ["In", 0.7411, 0.7935, 0.3842], ["As", 0.1168, 0.3677, 0.3311], ["As", 0.3693, 0.1449, 0.3332], ["As", 0.1241, 0.853, 0.334], ["As", 0.3856, 0.638, 0.3296], ["As", 0.614, 0.377, 0.327], ["As", 0.8851, 0.1198, 0.3321], ["As", 0.6192, 0.8731, 0.3318], ["As", 0.8792, 0.6427, 0.3386], ["Ga", 0.9989, 0.2493, 0.2949], ["In", 0.2444, 0.9993, 0.2974], ["Ga", 0.9986, 0.7422, 0.2964], ["In", 0.2484, 0.4993, 0.2958], ["Ga", 0.4922, 0.2488, 0.2937], ["In", 0.7512, 0.9973, 0.2945], ["Ga", 0.5054, 0.7533, 0.2936], ["In", 0.7626, 0.5121, 0.2964], ["As", 0.1151, 0.125, 0.2582], ["As", 0.385, 0.375, 0.2582], ["As", 0.1151, 0.625, 0.2582], ["As", 0.385, 0.875, 0.2582], ["As", 0.6151, 0.125, 0.2582], ["As", 0.885, 0.375, 0.2582], ["As", 0.6151, 0.625, 0.2582], ["As", 0.885, 0.875, 0.2582], ["Ga", 0.0, 0.0, 0.2213], ["In", 0.25, 0.25, 0.2213], ["Ga", 0.0, 0.5, 0.2213], ["In", 0.25, 0.75, 0.2213], ["Ga", 0.5, 0.0, 0.2213], ["In", 0.75, 0.25, 0.2213], ["Ga", 0.5, 0.5, 0.2213], ["In", 0.75, 0.75, 0.2213], ["As", 0.1151, 0.375, 0.1844], ["As", 0.385, 0.125, 0.1844], ["As", 0.1151, 0.875, 0.1844], ["As", 0.385, 0.625, 0.1844], ["As", 0.6151, 0.375, 0.1844], ["As", 0.885, 0.125, 0.1844], ["As", 0.6151, 0.875, 0.1844], ["As", 0.885, 0.625, 0.1844], ["Ga", 0.0, 0.25, 0.1475], ["In", 0.25, 0.0, 0.1475], ["Ga", 0.0, 0.75, 0.1475], ["In", 0.25, 0.5, 0.1475], ["Ga", 0.5, 0.25, 0.1475], ["In", 0.75, 0.0, 0.1475], ["Ga", 0.5, 0.75, 0.1475], ["In", 0.75, 0.5, 0.1475], ["As", 0.1151, 0.125, 0.1107], ["As", 0.385, 0.375, 0.1107], ["As", 0.1151, 0.625, 0.1107], ["As", 0.385, 0.875, 0.1107], ["As", 0.6151, 0.125, 0.1107], ["As", 0.885, 0.375, 0.1107], ["As", 0.6151, 0.625, 0.1107], ["As", 0.885, 0.875, 0.1107], ["Ga", 0.9944, 0.003, 0.0745], ["In", 0.2519, 0.2502, 0.073], ["Ga", 0.9934, 0.5023, 0.0716], ["In", 0.2527, 0.7437, 0.0763], ["Ga", 0.5027, 0.0031, 0.0738], ["In", 0.75, 0.2518, 0.0724], ["Ga", 0.4984, 0.5013, 0.0756], ["In", 0.7599, 0.7397, 0.0718], ["As", 0.1251, 0.381, 0.0342], ["As", 0.3879, 0.1257, 0.0346], ["As", 0.1232, 0.88, 0.0434], ["As", 0.3674, 0.6043, 0.0407], ["As", 0.6138, 0.385, 0.0373], ["As", 0.8908, 0.1287, 0.0341], ["As", 0.6226, 0.8809, 0.0379], ["As", 0.8974, 0.6274, 0.0308], ["Ga", 0.0453, 0.2257, 0.0019], ["In", 0.2529, 0.9891, 0.0018], ["Ga", 0.0572, 0.8049, 0.9911], ["In", 0.2547, 0.489, 0.9895], ["Ga", 0.4801, 0.2807, 0.0035], ["In", 0.7728, 0.9833, 0.9983], ["Ga", 0.478, 0.7537, 0.0157], ["In", 0.7527, 0.4954, 0.9982], ["O", 0.1475, 0.0287, 0.9063], ["O", 0.8446, 0.7129, 0.9028], ["Nb", 0.3619, 0.8707, 0.868], ["O", 0.2671, 0.4617, 0.388], ["O", 0.599, 0.5061, 0.5355], ["O", 0.0349, 0.5296, 0.4071], ["O", 0.8253, 0.3376, 0.9818], ["O", 0.4034, 0.7126, 0.8623], ["Nb", 0.7023, 0.8841, 0.7049], ["O", 0.2227, 0.9067, 0.8495], ["O", 0.3722, 0.5607, 0.5249], ["O", 0.1323, 0.6108, 0.4712], ["O", 0.0315, 0.5823, 0.598], ["O", 0.9372, 0.8733, 0.6378], ["O", 0.7565, 0.1872, 0.9303], ["O", 0.5208, 0.8962, 0.6148], ["O", 0.3751, 0.8438, 0.9913], ["Nb", 0.1325, 0.2719, 0.5123], ["O", 0.765, 0.082, 0.4583], ["O", 0.0046, 0.0834, 0.6137], ["Nb", 0.6363, 0.0762, 0.4293], ["O", 0.8386, 0.8647, 0.4691], ["O", 0.6593, 0.5396, 0.69], ["O", 0.9164, 0.8851, 0.9864], ["O", 0.843, 0.8141, 0.7067], ["O", 0.554, 0.6445, 0.9886], ["Nb", 0.5145, 0.0737, 0.8741], ["Nb", 0.428, 0.5713, 0.8847], ["Nb", 0.1339, 0.1599, 0.9303], ["Nb", 0.7162, 0.2497, 0.8365], ["O", 0.954, 0.1434, 0.9175], ["O", 0.744, 0.4398, 0.4255], ["O", 0.0302, 0.9849, 0.453], ["O", 0.9416, 0.0842, 0.7504], ["O", 0.1875, 0.4579, 0.9385], ["O", 0.9376, 0.7256, 0.517], ["O", 0.7269, 0.4059, 0.8163], ["O", 0.5996, 0.7717, 0.7199], ["O", 0.6624, 0.7533, 0.5778], ["Nb", 0.9367, 0.6237, 0.8752], ["O", 0.504, 0.4289, 0.9115], ["Nb", 0.0273, 0.5094, 0.4527], ["Nb", 0.9288, 0.9629, 0.5941], ["O", 0.8423, 0.4192, 0.9153], ["O", 0.1379, 0.6366, 0.538], ["O", 0.9975, 0.3223, 0.602], ["Nb", 0.0965, 0.8809, 0.882], ["O", 0.5833, 0.1001, 0.3824], ["Nb", 0.872, 0.2896, 0.9408], ["O", 0.1256, 0.4095, 0.4817], ["O", 0.7887, 0.9308, 0.8678], ["Nb", 0.434, 0.2947, 0.9322], ["O", 0.7212, 0.7236, 0.8269], ["O", 0.7087, 0.0072, 0.7347], ["O", 0.5615, 0.565, 0.4649], ["Nb", 0.0049, 0.676, 0.5604], ["Nb", 0.8841, 0.9837, 0.4403], ["O", 0.6794, 0.9408, 0.664], ["O", 0.079, 0.7481, 0.6834], ["O", 0.8911, 0.9149, 0.3956], ["O", 0.7748, 0.5446, 0.8655], ["O", 0.6461, 0.6241, 0.3792], ["Nb", 0.6767, 0.5588, 0.8204], ["Nb", 0.8266, 0.7149, 0.4848], ["O", 0.6856, 0.525, 0.9487], ["O", 0.5044, 0.4952, 0.4038], ["O", 0.9361, 0.0586, 0.5558], ["Nb", 0.9431, 0.7616, 0.6697], ["O", 0.284, 0.2221, 0.935], ["O", 0.8179, 0.4286, 0.641], ["O", 0.0624, 0.7257, 0.8874], ["O", 0.2923, 0.2313, 0.4993], ["O", 0.3638, 0.6196, 0.9226], ["O", 0.1244, 0.276, 0.8932], ["Nb", 0.0185, 0.1922, 0.5738], ["O", 0.2003, 0.4107, 0.5374], ["O", 0.1791, 0.8744, 0.9651], ["Nb", 0.4907, 0.4862, 0.5007], ["O", 0.8954, 0.3588, 0.3791], ["O", 0.6703, 0.3394, 0.8776], ["O", 0.9532, 0.9214, 0.9102], ["Nb", 0.2198, 0.5307, 0.5089], ["Nb", 0.7313, 0.5617, 0.6475], ["Nb", 0.3053, 0.7705, 0.9512], ["Nb", 0.1674, 0.4256, 0.8955], ["O", 0.6422, 0.0468, 0.8958], ["O", 0.4077, 0.9814, 0.9002], ["O", 0.7734, 0.1868, 0.7941], ["Nb", 0.5905, 0.6104, 0.7289], ["O", 0.0304, 0.2819, 0.9575], ["O", 0.8496, 0.5964, 0.562], ["O", 0.8289, 0.9224, 0.7955], ["O", 0.3701, 0.3098, 0.4262], ["O", 0.0661, 0.4434, 0.6609], ["O", 0.1133, 0.0389, 0.3914], ["O", 0.2312, 0.6581, 0.9737], ["Nb", 0.3534, 0.5182, 0.4214], ["O", 0.1312, 0.2631, 0.413], ["O", 0.675, 0.9302, 0.4183], ["O", 0.5447, 0.5363, 0.8416], ["O", 0.7142, 0.2228, 0.413], ["O", 0.5901, 0.6191, 0.9001], ["O", 0.6623, 0.5461, 0.6049], ["O", 0.4517, 0.5739, 0.7298], ["O", 0.4685, 0.9539, 0.8417], ["Nb", 0.3861, 0.2153, 0.4624], ["Nb", 0.8145, 0.0586, 0.7689], ["O", 0.8922, 0.6168, 0.6512], ["Nb", 0.5993, 0.6867, 0.9464], ["O", 0.9975, 0.8917, 0.8465], ["O", 0.5312, 0.2239, 0.9605], ["O", 0.9311, 0.1465, 0.4204], ["Nb", 0.8783, 0.8187, 0.9414], ["O", 0.3981, 0.9124, 0.3875], ["O", 0.4796, 0.7851, 0.9386], ["Nb", 0.6564, 0.5623, 0.4251], ["O", 0.3065, 0.4637, 0.8737], ["O", 0.16, 0.1808, 0.5561], ["O", 0.938, 0.3631, 0.4538], ["O", 0.2778, 0.1079, 0.4433], ["O", 0.9862, 0.2792, 0.5341], ["Nb", 0.1225, 0.1205, 0.432], ["O", 0.7836, 0.9735, 0.9442], ["O", 0.8939, 0.5779, 0.4682], ["O", 0.9301, 0.687, 0.8341], ["O", 0.5115, 0.1092, 0.4573], ["O", 0.085, 0.1801, 0.478], ["O", 0.7098, 0.6859, 0.5132], ["O", 0.1353, 0.1133, 0.9783], ["O", 0.9934, 0.7231, 0.9557], ["O", 0.6991, 0.7251, 0.6463], ["O", 0.3268, 0.6684, 0.4147], ["Nb", 0.6594, 0.8579, 0.6175], ["O", 0.3874, 0.3768, 0.9766], ["O", 0.6502, 0.581, 0.7729], ["O", 0.0029, 0.8244, 0.5762], ["Nb", 0.6942, 0.612, 0.5607], ["Nb", 0.9772, 0.459, 0.6278], ["O", 0.3336, 0.4956, 0.4687], ["Nb", 0.8632, 0.2942, 0.4197], ["O", 0.7696, 0.9622, 0.5975], ["Nb", 0.8205, 0.0574, 0.9041], ["O", 0.7447, 0.6944, 0.4333], ["O", 0.4522, 0.2097, 0.8919], ["O", 0.8134, 0.1658, 0.8632], ["O", 0.0387, 0.4979, 0.8773], ["Nb", 0.687, 0.4722, 0.9012], ["O", 0.4889, 0.3376, 0.4886], ["O", 0.5837, 0.1688, 0.8364], ["Nb", 0.8362, 0.8363, 0.8346], ["O", 0.2557, 0.8174, 0.9063], ["O", 0.7285, 0.7685, 0.9575]]}, "definitions": "The barrier for holes is the channel's valence edge less the insulator's, and that for electrons is the insulator's conduction edge less the channel's. By our own rule, the glass's valence edge passes over one filled level for every 20 anions, which in oxides usually puts it 0.2 to 0.7 eV under the highest, and with nitrogen can put it further. Its conduction edge passes over up to as many empty levels that are spread over fewer than ten atoms.", "run_times": ["r²SCAN and HSE06 on the channel's crystal in our DFT code (8 atoms): 279 s on 16 vCPUs (AMD EPYC).", "melt, quench and vibrations of the glass with PET-MAD, 6 runs (98 atoms): 1,696 to 1,790 s each on 4 vCPUs (Intel Xeon).", "r²SCAN relaxation of the glass in our DFT code, 6 runs (98 atoms): 217 to 749 s each on 16 vCPUs (AMD EPYC, Intel Xeon).", "levels of the glass in our DFT code, once with HSE06 and twice with dielectric-dependent PBE0, 6 runs (98 atoms): 242 to 459 s each on 16 vCPUs (AMD EPYC).", "melt and quench of the insulator on the channel with PET-MAD, 10 runs (240 atoms): 954 to 1,550 s each on 16 vCPUs (AMD EPYC, Intel Xeon).", "r²SCAN relaxation of the stack in our DFT code, 10 runs (240 atoms): 409 to 999 s each on 16 vCPUs (AMD EPYC, Intel Xeon)."]}